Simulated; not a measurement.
{"step": "Rh(CH2CHCHCH2)(Cp)* → Rh(CH2CHCHCH2)* + (Cp)*", "covered_by": "H*, 20 in the cell, or 11.2 a nm²", "abbreviations": {"Cp": "cyclopentadienyl, C5H5"}, "face": "Rh(211)", "about": "Part of a network of reactions for the thermal atomic layer deposition of Rh on itself. The slab was cut from the crystal at rev-vdW-DF2's lattice (a = 3.811 Å), and is 8.4 Å thick, with its lowest 50% of atoms held. It has (111) terraces three atoms wide, between (100) steps. In rev-vdW-DF2's tests of this slab with Cl, CO and an adatom, a finer k-mesh than the energies' moved an energy of adsorption by up to 0.02 eV (1.3%), a wider cell (where the site was the same) by 0.006 eV (0.4%), and more held layers by 0.03 eV (1.7%), where the percentages are of those energies' mean size. The clean slab has no moment in rev-vdW-DF2, but r²SCAN+rVV10 has a magnetic state that is 2 meV an atom lower, which isn't used.", "method": "Plane-wave PAW DFT in our DFT code. rev-vdW-DF2 made the structures and vibrations, from starts that learned potentials proposed, and r²SCAN+rVV10, optB88-vdW and RPBE are single points on those structures. optB88-vdW is close kin to rev-vdW-DF2, so their agreement shows little. RPBE has no dispersion, so it binds large fragments too weakly, to the slab and to each other. A star marks what is adsorbed. Energies are electronic, with no zero-point energy unless they say so. PET-MAD ran with D3 dispersion. The slab is Rh120, with its lowest 60 atoms held, in a cell of 1.78 nm² by 25 Å, with a dipole correction. Its k-mesh is 2×2 shifted for structures and 2×2 shifted for energies, which are extrapolated from a Gaussian smearing of 0.2 eV. Each energy had a search for lower electronic states. rev-vdW-DF2's also tested for a magnet, and the other methods have spin only where it found one. In a bond or a structure the slab's atoms are marked (s) and the layer's (l), and z is from the slab's highest atom under the layer alone. Atoms count as bonded within 1.22 times the sum of their covalent radii plus 0.1 Å, and hollows of different stacking aren't told apart. Wavenumbers are with the slab held still, so by the reduced mass the stretch of a bond to one of its atoms is too low, by up to about half where that atom is much the lighter. The layer is held still too, so the stretch of a heavy atom's bond to one of its light atoms can be several times too low. The layer's copies are spectators, and whatever the equation names is added to them. Every structure has that same count, which stay whole on the slab but are arranged anew, and its energy is taken against the layer alone, as its own search arranged it, which needn't be the lowest way. What is added can squeeze the spectators into the rest of a small cell, which can cost more than on a wide face at this coverage. Only a metal atom that is added, bare or in a complex, may bond to spectators, and not if one of its ligands is their like. Any other bond to one counts as another species, and so as another step. Whether such a layer would form, or last at a process's temperature, isn't tested here. Each reactant and product is at its lowest found, in a cell of its own with the whole layer. But Rh(CH2CHCHCH2)(Cp)* was sought by landing the free molecule, so a lower form may lie behind a barrier. A path may pass through such a form, and the values still count from the given one.", "the_layer_alone_in_rev-vdW-DF2": {"copies_by_their_bonds": {"H to 2 Rh": 10, "H to 3 Rh": 10}}, "search": "The learned potential PET-MAD began 32 scans, tried tops in 80 further arrangements of the spectators, and refined the lowest. DFT tried 2 of its lowest paths, and a lower one may exist. Moves between sites, of the spectators too, are taken to be faster than the step.", "known_errors": ["Against 15 barriers of small molecules on Ru, Rh, Ir and NiAl, derived from measurements (three are those of functionals that match molecular beams, one of them RPBE), the mean absolute error was 0.41 eV (46% of the mean size) in rev-vdW-DF2, 0.50 (55%) in r²SCAN+rVV10, 0.35 (39%) in optB88-vdW and 0.16 (18%) in RPBE. On average rev-vdW-DF2 put the 7 from the gas 0.56 eV (77%) too low, the 5 splittings on the surface 0.29 eV (31%) too low and the 3 recombinations 0.28 eV (22%) too high. In rev-vdW-DF2, 29 differences between them of over 0.2 eV (0.87 on average) were 58% off, and 86% had the right sign. So rev-vdW-DF2 missed our pass mark (0.2 eV and 25%, with differences under 50% off and 85% right in sign). RPBE met it. Trends between faces are barely tested. No measured case had a halogen, a precursor or a large ligand, or was on Mo or a silicide.", "In all 26 whole reactions that were checked against tabulated enthalpies (of metal halides, carbonyls and RuO₄), all four methods put the way from the gaseous precursor to the film too far uphill, by a mean 1.6 to 1.9 eV a molecule (47% to 57% of the mean size). Their spread doesn't show this error, and how it's shared among the steps is unknown.", "That check is of clean faces. Among spectators only two values were checked, water's binding among O on Ru and CO's barrier to burning among O on Rh (with 0.44 of a layer, against the measured 0.5), and the mean absolute error was 0.18 eV (20% of the mean size) in rev-vdW-DF2, 0.33 (37%) in r²SCAN+rVV10, 0.18 (21%) in optB88-vdW and 0.27 (30%) in RPBE. These are too few for a pass.", "A lower arrangement may exist. A fragment that is no step's reactant has seldom had such a start.", "Of 161 random states and tops on covered faces, a search twice as long from another seed found one lower by over 0.1 eV for 29 (18%), by 1.12 eV at most, and only a higher one for 25. It found one for 1 of the 2 that had none.", "In 14 random cases with no spin in the narrower cells, VASP's r²SCAN+rVV10 gave the saddles' heights over their two ends within 0.008 eV of this program's on average (1.0% of their mean size), and 0.04 eV at worst."], "outcome": "The top is a saddle that was converged on DFT's forces, with a negative curvature along its mode. DFT relaxations from its two sides gave the structures before and after it. Those could stop at 0.05 eV/Å, so either may be a shelf and no true minimum.", "top_above_the_reactants_eV": {"covered": {"rev-vdW-DF2": 0.32, "r²SCAN+rVV10": 0.28, "optB88-vdW": 0.29, "RPBE": 0.26, "range": "0.06 eV, 21% of their mean size (0.04 eV without RPBE)"}}, "top_above_the_free_molecule_eV": {"covered": {"rev-vdW-DF2": -2.52, "r²SCAN+rVV10": -3.18, "optB88-vdW": -2.38, "RPBE": 0.22, "range": "3.40 eV, 164% of their mean size (0.80 eV without RPBE)", "signs": "differ, but only by RPBE's"}}, "entrance": "PET-MAD pressed the molecule through the layer onto the slab and lifted it off in several ways, and DFT relaxed only the highest point of the lowest one or two, with the height of its centre held and springs that keep its bonds from stretching far, which can raise it. A point whose layer then moved by over 0.8 Å is passed over, so the easiest way in may be lower. It lay 3.1 Å from the slab, and at -0.55 eV against the free molecule in rev-vdW-DF2. So no clear barrier over the gas was seen, but the potential may hide one further in.", "rates": {"about": "By transition-state theory, at kT/h over the highest in free energy of the top and the two sides, with no tunnelling, diffusion or count of equivalent paths. Where two fragments meet, a constant is per site, and is to be multiplied by both coverages. The adsorbate's atoms vibrate harmonically on a rigid slab, with imaginary modes and those under 50 cm⁻¹ raised to that, which understates the entropy of what is loosely bound. They leave out the layer's own vibrations and the entropy of its arrangements. The products apart have no energy here, so no rise to them is counted.", "°C": [200, 300, 400], "forward": {"rev-vdW-DF2_zero_point_change_to_the_top_eV": -0.04, "rev-vdW-DF2_prefactor_over_the_top_at_300_°C_per_s": "1.7e+13", "log10_rate_constant_per_s": {"rev-vdW-DF2": [10.2, 10.7, 11.2], "r²SCAN+rVV10": [10.6, 11.1, 11.5], "optB88-vdW": [10.5, 11.0, 11.4], "RPBE": [10.8, 11.3, 11.6], "range": [0.6, 0.6, 0.4], "range_without_RPBE": [0.4, 0.4, 0.3]}}, "from_the_gas": {"about": "Of an ideal gas that is trapped at every collision, and then either leaves or takes this step, on 15 sites a nm². It assumes a free way to where the path begins, which may be a ready hole in the layer, so the real chance may be orders of magnitude lower.", "collisions_per_site_and_s_at_10_Pa": [5400.0, 4900.0, 4500.0], "log10_chance_per_collision_if_the_way_in_is_free": {"rev-vdW-DF2": [0.0, 0.0, 0.0], "r²SCAN+rVV10": [0.0, 0.0, 0.0], "optB88-vdW": [0.0, 0.0, 0.0], "RPBE": [-7.2, -6.8, -6.5], "range": [7.2, 6.8, 6.5], "range_without_RPBE": [0.0, 0.0, 0.0]}}}, "in_rev-vdW-DF2": {"apart": {"Rh(CH2CHCHCH2)(Cp)*": "Rh to 5 Rh; C to 1 Rh (×5)"}, "along_the_path": {"before": {"eV_against_the_top_on_the_structures_mesh": -0.09, "parting_Rh1–C20_Å": 2.21, "bonded": "Rh to 5 Rh; C to 1 Rh (×5)"}, "top": {"eV_against_the_top_on_the_structures_mesh": 0.0, "parting_Rh1–C20_Å": 2.52, "bonded": "Rh to 5 Rh; C to 1 Rh (×6)"}, "after": {"eV_against_the_top_on_the_structures_mesh": -0.26, "parting_Rh1–C20_Å": 2.92, "bonded": "Rh to 5 Rh; C to 1 Rh (×7); C to 2 Rh"}}, "at_the_top": {"bonds_to_the_slab_Å": {"Rh1–Rh(s)": [2.57, 2.61, 2.62, 2.63, 2.66], "C2–Rh(s)": [2.16], "C5–Rh(s)": [2.35], "C7–Rh(s)": [2.21], "C12–Rh(s)": [2.19], "C14–Rh(s)": [2.14], "C20–Rh(s)": [2.37]}, "own_bonds_Å": {"C2–C5": 1.44, "C5–C7": 1.44, "Rh1–C9": 2.09, "C7–C9": 1.47, "C12–C14": 1.47, "C14–C16": 1.45, "C16–C18": 1.39, "Rh1–C20": 2.52, "C12–C20": 1.45, "C18–C20": 1.45}, "bader_charge_e": -0.08, "bader_charges_e": {"Rh1": 0.2, "C2": -0.15, "C5": -0.08, "C7": -0.06, "C9": -0.12, "C12": -0.09, "C14": -0.11, "C16": -0.04, "C18": -0.04, "C20": -0.13}, "work_function_eV": {"the_layer_alone": 5.7, "with_it": 4.7}, "wavenumbers_cm-1": "39i 60 93 99 104 122 136 144 170 180 241 252 307 333 342 424 461 517 561 589 608 638 715 737 753 786 801 833 841 867 869 935 951 954 964 969 995 1019 1028 1048 1076 1137 1227 1229 1277 1293 1342 1358 1365 1408 1410 1415 2762 2872 2996 3014 3034 3038 3043 3052 3097 3110 3129", "to_the_nearest_spectators_Å": ["H4–H(l) 2.41", "H6–H(l) 2.63", "H17–H(l) 2.75"], "structure_Å": "Rh1 0.00 0.00 0.72; C2 3.21 3.68 1.87; H3 3.68 4.37 2.57; H4 3.58 2.64 2.03; C5 1.79 3.81 1.63; H6 1.37 4.82 1.78; C7 0.81 2.78 1.47; H8 -0.21 3.16 1.43; C9 0.91 1.40 1.97; H10 0.17 1.24 2.78; H11 1.91 1.07 2.28; C12 -1.97 -2.72 2.13; H13 -3.00 -2.61 2.46; C14 -1.28 -4.01 2.10; H15 -1.75 -4.92 2.47; C16 0.13 -3.73 2.29; H17 0.91 -4.49 2.32; C18 0.33 -2.37 2.43; H19 1.29 -1.88 2.61; C20 -0.95 -1.70 2.32; H21 -1.19 -0.74 2.79; Rh(s) -0.21 1.32 -1.48; Rh(s) 0.32 -1.33 -1.50; Rh(s) 2.16 0.43 -0.72; Rh(s) -2.37 0.89 0.01; Rh(s) -1.87 -1.81 0.14; Rh(s) 3.58 4.76 0.04; Rh(s) 1.59 3.05 -0.58; Rh(s) -1.31 -4.41 0.00; H(l) 4.92 0.94 0.96; H(l) 1.25 7.09 0.47; H(l) 0.74 -6.21 0.18"}}, "notes": ["On the clean face's lowest proposed path DFT found no saddle, as it only rises towards the products, so there is no top to compare.", "Rh(CH2CHCHCH2)(Cp)* is bound differently on the clean face (Rh to 5 Rh; C to 2 Rh; C to 1 Rh (×4)), so the two faces' values are of unlike states."], "run_times": ["a search for a fragment's layers with the learned potential PET-MAD (162 atoms): 3,652 s on 16 vCPUs (AMD EPYC).", "anneals by molecular dynamics, and relaxations with a learned potential, and not DFT (140 atoms): 106 s on one shared H100.", "relaxations with a learned potential, and not DFT (140 atoms): 1 s on one shared H100.", "rev-vdW-DF2 relaxation of a slab in our DFT code, 4 runs (140 atoms): 114 to 231 s each on 16 vCPUs (AMD EPYC).", "rev-vdW-DF2 single point on a slab in our DFT code, with a search for lower electronic states, 4 runs (140 to 161 atoms): 67 to 1,282 s each on 16 vCPUs (AMD EPYC, Intel Xeon).", "a search for a fragment's poses with the learned potential PET-MAD (141 atoms): 1,648 s on 16 vCPUs (AMD EPYC).", "a search for a step's saddles with the learned potential PET-MAD, 2 runs (141 to 161 atoms): 2,817 to 5,094 s each on 16 vCPUs (AMD EPYC, Intel Xeon).", "a search for a fragment's poses among spectators with the learned potential PET-MAD (161 atoms): 1,698 s on 16 vCPUs (AMD EPYC).", "rev-vdW-DF2 search for a saddle and its ends in our DFT code, with the learned potential PET-MAD choosing the steps, 3 runs (161 atoms): 855 to 5,932 s each on 16 vCPUs (AMD EPYC, Intel Xeon).", "r²SCAN+rVV10 single point on a slab in our DFT code, with a search for lower electronic states, 2 runs (140 to 161 atoms): 243 to 377 s each on 16 vCPUs (AMD EPYC, Intel Xeon).", "optB88-vdW single point on a slab in our DFT code, with a search for lower electronic states, 2 runs (140 to 161 atoms): 122 to 274 s each on 16 vCPUs (Intel Xeon).", "RPBE single point on a slab in our DFT code, with a search for lower electronic states, 2 runs (140 to 161 atoms): 112 to 118 s each on 16 vCPUs (AMD EPYC, Intel Xeon).", "rev-vdW-DF2 force constants of an adsorbate by finite differences in our DFT code, 4 runs (161 atoms): 2,374 to 3,596 s each on 16 vCPUs (AMD EPYC, Intel Xeon)."]}